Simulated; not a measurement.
{"formula": "Cu2MgMnS4", "space_group": "I-42m", "property": "lattice thermal conductivity", "of": {"temperature_K": 300}, "method": {"name": "the phonons' Boltzmann equation with three-phonon, four-phonon and isotope scattering but none by electrons or spins, and wave-like tunnelling between branches, on forces from r²SCAN", "program": "The DFT code, phono3py 4.13 and FourPhonon 1.3, with our own scripts for the force constants", "known_error": "In our test on six metals, against the lattice's part in published calculations that have the electrons' scattering, three came within 15% and three were about 2 to 4 times too high, and four carbides and nitrides that we checked for their high values were 4 to 9 times too high."}, "notes": ["The crystal is taken as perfectly ordered, and any mixing of its elements on one kind of site, as in a solid solution, would usually lower the conductivity, and greatly if their masses differ widely.", "The conductivity is a mean over directions, for the perfect lattice as it is at 0 K, whether or not that survives to this temperature.", "The force constants were fitted to the forces in 140 randomly displaced supercells, without the long-range forces of Born charges, which need a gap.", "The forces are those of the ferrimagnetic state that was calculated, at 0 K. Heat that the spins carry is left out, and so is their scattering of phonons. That scattering would lower the lattice's part, above all where the spins are disordered.", "In r²SCAN the crystal has no gap, or one of under 0.1 eV. Heat that electrons carry, which is most of a good metal's, is left out, and so is their scattering of phonons. In our test, InAs, InSb and black phosphorus, whose calculated gaps are under 0.1 eV, came within 13% of their measured conductivities. Cu, TiC and θ-TaN came within 15% of the lattice's part in published calculations that have that scattering, but W was 4 times as high. Al was about 2 to 3.5 times as high as published even without it. TiN, HfN, TaC and NbC, which were checked for their high values, were 4 to 9 times as high as published lattice parts.", "The strongest bonds set the cubic forces' share, which says little of a loosely held atom.", "The carriers' medians are weighted by the heat that each mode carries, and that of the free path needn't be the product of the other two. These medians follow whichever modes still carry the heat, so more scattering can raise them.", "Branches are counted from the lowest at each wavevector.", "The phonons' mesh has 1,210 wavevectors, and a listed mode's share of the heat is that of all its equivalent wavevectors together. The modes nearest Γ also stand for the longer waves that the mesh misses, so their shares, and those of the lowest frequencies, depend on the mesh. The four-phonon rates are sampled at random, so the lifetime and share of a mode that is scattered mostly that way can be far off.", "Tunnelling between branches is in the conductivity, and is left out of the shares of the heat and of the medians.", "The heat capacity and the diffusivity too are the vibrations' alone.", "The supercells' electrons are smeared by 0.2 eV, which weakens any anomaly that comes from the Fermi surface.", "Wavevectors q are in the reciprocal axes of the conventional cell.", "The remaining notes are on the crystal's structure and ground state.", "Without a U, r²SCAN can turn an insulating sulfide or selenide with moments into a metal, as r²SCAN did GaV₄S₈ in our tests, though most such metals had no gap in HSE06 either.", "r²SCAN can give a metal moments that are too large, or that the real one lacks, and can choose the wrong order."], "caution": "Some of these results are doubtful; see the notes after them.", "structure": {"cell": {"a": 5.401, "c": 10.584}, "sites": [["Cu", "4d", 0, 0.5, 0.25], ["Mg", "2a", 0, 0, 0], ["Mn", "2b", 0, 0, 0.5], ["S", "8i", 0.2377, 0.2377, 0.3672]], "relaxed_in": "r²SCAN", "starting_structure": "a calculated one from the Alexandria database"}, "values": {"conductivity_W_per_m_K": 8.4, "conductivity_by_axis_W_per_m_K": {"a": 8.9, "b": 8.9, "c": 7.6}, "isotopically_pure_conductivity_W_per_m_K": 8.5, "conductivity_in_100_nm_grains_W_per_m_K": 4.3, "conductivity_by_axis_within_one_100_nm_grain_W_per_m_K": {"a": 4.6, "b": 4.6, "c": 3.6}, "frequency_below_which_heat_is_carried_in_100_nm_grains_cm-1": {"50%": 54, "90%": 116}, "percent_of_heat_by_the_lowest_three_branches_in_100_nm_grains": 74, "lattice_thermal_diffusivity_mm2_per_s": 4.3, "isochoric_heat_capacity_MJ_per_m3_K": 1.94, "heat_carriers": {"median_free_path_nm": 110, "median_speed_km_per_s": 2.5, "median_lifetime_ps": 39, "percent_of_heat_capacity_that_carries_half_the_heat": 0.84}, "frequency_below_which_heat_is_carried_cm-1": {"50%": 44, "90%": 91}, "percent_of_heat_by_frequency_cm-1": {"0 to 20": 9, "20 to 40": 33, "40 to 60": 34, "60 to 80": 11, "80 to 100": 5, "100 to 120": 3, "over 120": 5}, "percent_of_heat_by_branch": {"1": 30, "2": 32, "3": 24, "4": 2, "5": 1, "6": 1, "7 to 24": 9}, "modes_that_carry_the_most_heat": [{"branch": 3, "at": "q = (1/11, 0, 0)", "equivalent_wavevectors": 4, "frequency_cm-1": 27, "speed_km_per_s": 4.8, "lifetime_ps": 110, "percent_of_heat": 4.8}, {"branch": 3, "at": "q = (1/11, 0, 1/5)", "equivalent_wavevectors": 8, "frequency_cm-1": 44, "speed_km_per_s": 5.0, "lifetime_ps": 53, "percent_of_heat": 4.5}, {"branch": 3, "at": "q = (1/11, 1/11, 0)", "equivalent_wavevectors": 4, "frequency_cm-1": 42, "speed_km_per_s": 5.1, "lifetime_ps": 75, "percent_of_heat": 3.2}, {"branch": 1, "at": "q = (1/11, 0, 0)", "equivalent_wavevectors": 4, "frequency_cm-1": 14, "speed_km_per_s": 2.5, "lifetime_ps": 240, "percent_of_heat": 2.9}, {"branch": 3, "at": "q = (1/11, 1/11, 1/5)", "equivalent_wavevectors": 8, "frequency_cm-1": 54, "speed_km_per_s": 5.0, "lifetime_ps": 37, "percent_of_heat": 2.8}, {"branch": 2, "at": "q = (1/11, 0, 1/5)", "equivalent_wavevectors": 8, "frequency_cm-1": 23, "speed_km_per_s": 2.7, "lifetime_ps": 110, "percent_of_heat": 2.7}, {"branch": 2, "at": "q = (1/11, 0, 0)", "equivalent_wavevectors": 4, "frequency_cm-1": 16, "speed_km_per_s": 2.8, "lifetime_ps": 180, "percent_of_heat": 2.7}, {"branch": 3, "at": "q = (0, 0, 1/5)", "equivalent_wavevectors": 2, "frequency_cm-1": 31, "speed_km_per_s": 4.8, "lifetime_ps": 86, "percent_of_heat": 2.2}], "heat_capacity_weighted_anharmonic_linewidth_percent_of_frequency": 2.2, "cubic_forces_at_classical_thermal_displacements_percent_of_harmonic": 25, "four_phonon_percent_of_heat_carrying_phonons_scattering": 18, "tunnelling_percent_of_conductivity": 2}, "ground_state": {"method": "r²SCAN", "program": "dft", "energy_above_hull_meV_per_atom": 58, "magnetic_order": "ferrimagnetic"}, "notes_on_the_results": {"notes": ["Its phonons live so long that scattering by electrons, which is left out, may well dominate. So the conductivity may be several times too high, and fall too fast with temperature.", "The conductivity would be 23% higher without four-phonon scattering, and 1% lower in the relaxation-time approximation.", "Our own correction for the longest sound waves, which phono3py's mesh samples poorly, gives 13% of the conductivity.", "The grains' walls are taken to scatter every phonon. The conductivity in grains includes 0.16 W/(m K) of tunnelling, which was calculated again with the walls' scattering added to the modes' widths. The values by axis within one grain include tunnelling.", "By the fitted force constants, the lowest optical mode at Γ is 79 cm⁻¹, moving the atoms mostly along c, with 86% of its kinetic energy on Cu and 14% on S; and the lowest mode of the waves that double the cell, at q = (1/2, 0, 1/2), is 59 cm⁻¹, with 56% of its kinetic energy on Cu, 32% on S and 12% on Mg. A mode can be low because its atoms are heavy, so these shares needn't show which atom is held most loosely.", "A separate calculation of its harmonic spectrum, by frozen waves, found no imaginary mode at its own wavevectors.", "The remaining notes are on the crystal's structure and ground state.", "The Mn ions lie on a symmetry axis and, by a rough count from the net moment, may have their d level partly filled. Uniform strains that split it led to no clearly lower state, but no run started from a Jahn–Teller distortion that alternates from ion to ion. So r²SCAN could have missed a gap that needs such a distortion, or an order of the orbitals or charges."]}, "run_times": {"this_property": ["Drawing of randomly displaced supercells: 1 s on 4 vCPUs (Intel Xeon).", "r²SCAN single point, 144 runs (spin-polarised): from 16 s (24 atoms, 32 k-points) to 1.7 min (40 atoms, 72 k-points) on 16 vCPUs (AMD EPYC), summing to 84 min.", "phono3py and FourPhonon, phonon Boltzmann transport with three-phonon scattering and randomly sampled four-phonon processes, after a fit of force constants to given forces (8 atoms, 1,210 three-phonon q-points): 2.5 min on 16 vCPUs (AMD EPYC).", "Together these used 23 vCPU-hours."]}}